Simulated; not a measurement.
{"formula": "PdPt2Zn8", "space_group": "Immm", "property": "electric field gradients and quadrupole couplings", "method": {"name": "r²SCAN", "program": "our DFT code", "known_error": "These runs use's own PAW data, which differ from the ground state's."}, "notes": ["The gradients are for atoms at rest. Vzz is the tensor's principal value of largest size. A coupling is the size of eQVzz/h, for the isotope's tabulated quadrupole moment Q (Stone, IAEA, INDC(NDS)-0833, 2021). A site's number counts its element's sites in the structure's order.", "Spin–orbit coupling is left out, which can move the gradients at and beside Pt. In our tests it moved some heavy elements' by next to nothing, and Bi's in Bi₂Se₃ by over half.", "We haven't compared a gradient at Pt with measurement, so the known error doesn't cover it."], "caution": "Some of these results are doubtful; see the notes after them.", "structure": {"cell": {"a": 4.11, "b": 6.862, "c": 11.356}, "sites": [["Pd", "2a", 0, 0, 0], ["Pt", "4i", 0, 0, 0.2966], ["Zn", "4h", 0, 0.1936, 0.5], ["Zn", "4j", 0.5, 0, 0.1475], ["Zn", "8l", 0, 0.2901, 0.1472]], "relaxed_in": "r²SCAN", "starting_structure": "a calculated one from the Alexandria database"}, "values": {"sites": {"Pd": {"Vzz_1e21_V_per_m2": -1.66, "asymmetry": 0.27, "isotope": "105Pd", "quadrupole_coupling_size_MHz": 26.5, "highest_NQR_line_MHz": 7.84}, "Pt": {"Vzz_1e21_V_per_m2": 8.47, "asymmetry": 0.19, "Vzz_axis": "along b"}, "Zn1": {"Vzz_1e21_V_per_m2": -3.96, "asymmetry": 0.4, "isotope": "67Zn", "quadrupole_coupling_size_MHz": 11.7, "highest_NQR_line_MHz": 3.41}, "Zn2": {"Vzz_1e21_V_per_m2": 6.45, "asymmetry": 0.4, "isotope": "67Zn", "quadrupole_coupling_size_MHz": 19.0, "highest_NQR_line_MHz": 5.54}, "Zn3": {"Vzz_1e21_V_per_m2": 3.61, "asymmetry": 0.42, "isotope": "67Zn", "quadrupole_coupling_size_MHz": 10.7, "highest_NQR_line_MHz": 3.1}}}, "ground_state": {"method": "r²SCAN", "program": "our DFT code", "energy_above_hull_meV_per_atom": 27, "magnetic_order": "none"}, "notes_on_the_results": {"notes": ["At Pt, a coarser mesh of k-points changes the gradient by 12%.", "By Löwdin's projections in our DFT code, Pt's d orbitals hold 9.41 electrons, and dxy + dx²−y² − (dxz + dyz)/2 − dz² is −0.04, with z along the axis of Vzz. These counts move charge from anions to cations, so they compare only between sites with like neighbours, and to about 0.03 electron. A positive imbalance makes Vzz more positive, but uneven p orbitals, which aren't counted, often outweigh it.", "The gradient at Pd and Pt is what is left of large parts that cancel. In our repeats of gradients over 0.3 × 10²¹ V/m² that passed our other checks, our DFT code's and VASP's sizes differed by over a quarter at 3 of 36 sites of Pd.", "At Pd, Zn1, Zn2 and Zn3, a coarser mesh of k-points may change the gradient by up to a quarter, or by 0.04 × 10²¹ V/m² where it is small."]}, "run_times": {"this_property": ["Our DFT code, r²SCAN single point with electric field gradients (11 atoms, 1,296 k-points): 50 s on 4 vCPUs (Intel Xeon).", "Our DFT code, r²SCAN single point with electric field gradients on a coarser k-mesh as a check (11 atoms, 540 k-points): 27 s on 4 vCPUs (Intel Xeon).", "Our DFT code, r²SCAN single point (11 atoms, 540 k-points): 43 s on 4 vCPUs (AMD EPYC).", "Together these used 8.0 vCPU-minutes."]}}